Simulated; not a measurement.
{"formula": "KNaCa2Cl6", "space_group": "R3", "property": "refractive index and optical absorption", "method": {"name": "r²SCAN+rVV10 by independent particles, moved to HSE06's gap, without excitons, local fields, phonons or spin–orbit coupling", "program": "dft", "known_error": "In our tests on 54 crystals with direct gaps over 1.2 eV, it missed the refractive index measured below the gap by 3% on average, while Abbe numbers were about a quarter too high, and absorption near the edge was often only half the measured."}, "notes": ["The onsets rest on HSE06's gap, which is too narrow in such halides, and leave out excitons, which lower a real edge and so take back part of that error. In our tests on five, that gap lay from 1.5 eV under the measured edge of absorption to 0.3 above it.", "The remaining notes are on the crystal's structure and ground state.", "The gap of a halide in r²SCAN+rVV10 is typically 25 to 35% too narrow, by our tests."], "values": {"refractive_index_at_long_wavelengths": 1.62, "electronic_permittivity": 2.62, "refractive_index_at_589_nm": 1.64, "refractive_index_at_589_nm_by_polarisation": {"across c": 1.64, "along c": 1.63}, "birefringence_at_long_wavelengths": 0.005, "birefringence_at_589_nm": 0.006, "abbe_number": 47, "onset_of_direct_absorption_at_1_per_μm_eV": 6.93, "onset_above_band_gap_eV": 0.05, "onset_of_direct_absorption_at_10_per_μm_eV": 7.57, "direct_absorption_at_589_nm_per_μm": 0, "efficiency_of_an_ideal_solar_cell_0.5_μm_thick_by_direct_absorption_percent": 0.0}, "structure": {"cell": {"a": 7.173, "c": 18.578}, "sites": [["K", "3a", 0, 0, 0], ["Na", "3a", 0, 0, 0.4828], ["Ca", "3a", 0, 0, 0.2788], ["Ca", "3a", 0, 0, 0.7851], ["Cl", "9b", 0.0124, 0.3709, 0.5395], ["Cl", "9b", 0.0177, 0.6044, 0.0418]], "relaxed_in": "r²SCAN+rVV10", "starting_structure": "a calculated one from the Alexandria database"}, "ground_state": {"method": "r²SCAN+rVV10", "program": "dft", "energy_above_hull_meV_per_atom": 31, "magnetic_order": "none"}, "notes_on_the_results": {"notes": ["Every transition is moved up by 0.75 eV, which makes the least direct gap 6.88 eV, as in HSE06. That is also its band gap.", "The transition across r²SCAN+rVV10's least direct gap, at Γ, is allowed: its Kane energy 2|p|²/m is 2.12 eV, as a mean over polarisations (0.00 across c and 6.3 along c). Another strong transition lies only 0.03 eV higher, and isn't counted.", "The polarisations' onsets lie close together: their spread, from where one reaches 1 per μm to where all do, is 0.04 eV.", "Up to 14 eV, the mean ε₂, smoothed by 0.1 eV, has peaks of 4.1 at 8.3 eV, 3.5 at 9.5 eV, 3.4 at 10.7 eV and 2.6 at 11.9 eV."]}, "run_times": {"this_property": ["HSE06 single point with band energies (10 atoms, 25 k-points, bands at 3 k-points): 22 s on 16 vCPUs (Intel Xeon).", "r²SCAN+rVV10 single point with independent-particle optics (10 atoms, 4×4×4 k-mesh, 104 bands, k·p interpolation between the k-points): 23 s on 4 vCPUs (AMD EPYC).", "r²SCAN+rVV10 single point with independent-particle optics (10 atoms, 4×4×4 k-mesh, 1 k-point for the optics, 42 empty bands): 51 s on 4 vCPUs (Intel Xeon).", "Together these used 11 vCPU-minutes."]}}